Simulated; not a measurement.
{"formula": "NiRuPt2", "space_group": "I4/mmm", "property": "band gap", "method": {"name": "HSE06, without phonons or spin–orbit coupling", "program": "dft", "known_error": "In our tests HSE06 closed several narrow gaps, of up to 0.3 eV, and an optical one of 0.75 eV. A zero can also be false where the real crystal has a lower symmetry."}, "notes": ["The remaining notes are on the crystal's structure and ground state.", "r²SCAN can give a metal moments that are too large, or that the real one lacks, and can choose the wrong order."], "values": {"band_gap_eV": 0.0}, "structure": {"cell": {"a": 3.79, "c": 7.636}, "sites": [["Ni", "2a", 0, 0, 0], ["Ru", "2b", 0, 0, 0.5], ["Pt", "4d", 0, 0.5, 0.25]], "relaxed_in": "r²SCAN", "starting_structure": "a calculated one from the Alexandria database"}, "ground_state": {"method": "r²SCAN", "program": "dft", "energy_above_hull_meV_per_atom": 86, "band_gap_eV": 0.0, "band_gap_with_spin_orbit_eV": 0.0, "magnetic_order": "antiferromagnetic"}, "run_times": {"this_property": ["HSE06 single point with band energies (8 atoms, 192 k-points, bands at 9 k-points, spin-polarised): 3.0 min on 16 vCPUs (Intel Xeon).", "HSE06 single point (8 atoms, 192 k-points, spin-polarised): 71 s on 16 vCPUs (Intel Xeon).", "Together these used 66 vCPU-minutes."]}}